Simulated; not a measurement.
{"formula": "Ba2Zn(BO3)2", "space_group": "R-3m", "property": "spin–orbit splittings at the band edges", "method": {"name": "r²SCAN with spin–orbit coupling", "program": "dft", "known_error": "In our tests on 11 semiconductors with no atom heavier than tellurium, r²SCAN's split-off energies were typically 5% under the measured ones (in Carrier and Wei, arXiv:cond-mat/0403409), while its gaps are usually too narrow, and its spin splittings have had only one test against measurement (Sakano et al., arXiv:1205.3005)."}, "notes": ["The bands, and so the gap, were made self-consistent with spin–orbit coupling, with no atom moved.", "The crystal has an inversion, which with time reversal keeps every level twofold, so no band's spins are split.", "The remaining notes are on the crystal's structure and ground state.", "The gap in r²SCAN is typically 20 to 30% too narrow, by our tests."], "caution": "The crystal's structure or ground state is in some doubt; see the notes after the results.", "structure": {"cell": {"a": 5.361, "c": 16.569}, "sites": [["Ba", "6c", 0, 0, 0.2239], ["Zn", "3a", 0, 0, 0], ["B", "6c", 0, 0, 0.4107], ["O", "18h", 0.1493, 0.8507, 0.5893]], "relaxed_in": "r²SCAN", "starting_structure": "a calculated one from the Open Quantum Materials Database"}, "values": {"r²SCAN_gap_without_the_coupling_eV": 4.5, "r²SCAN_gap_with_the_coupling_eV": 4.5, "valence_top_at": "Γ", "conduction_bottom_at": "Γ", "valence_spin_splitting_meV": 0, "valence_spin_splitting_coefficient_α_eV_Å": 0, "conduction_spin_splitting_meV": 0, "conduction_spin_splitting_coefficient_α_eV_Å": 0}, "ground_state": {"method": "r²SCAN", "program": "dft", "energy_above_hull_meV_per_atom": 22, "magnetic_order": "none"}, "notes_on_the_results": {"notes": ["Without the coupling, neither edge is a threefold level that lies clear of the other bands, so no split-off energy is given.", "The remaining notes are on the crystal's structure and ground state.", "The crystal lies 22 meV per atom above another structure of this formula, in space group Pca2_1."]}, "run_times": {"this_property": ["r²SCAN+SOC single point with band energies (11 atoms, 108 k-points, with a search for the band edges over many further k-points): 8 s on 16 vCPUs (AMD EPYC)."]}}